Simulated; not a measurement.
{"formula": "YZrF7", "space_group": "P2_1", "property": "band gap", "method": {"name": "HSE06, without phonons or spin–orbit coupling, but for the values that name the coupling", "program": "dft"}, "notes": ["Coordinates of k are in the reciprocal axes of the conventional cell."], "structure": {"cell": {"a": 6.038, "b": 5.767, "c": 8.218, "beta": 103.09}, "sites": [["Y", "2a", 0.1521, 0, 0.1869], ["Zr", "2a", 0.316, 0.9925, 0.7258], ["F", "2a", 0.0378, 0.2933, 0.0179], ["F", "2a", 0.0686, 0.2314, 0.7087], ["F", "2a", 0.1004, 0.721, 0.7095], ["F", "2a", 0.2657, -0.0017, 0.4759], ["F", "2a", 0.3626, 0.9909, 0.9755], ["F", "2a", 0.4375, 0.2535, 0.265], ["F", "2a", 0.4311, 0.7294, 0.2541]], "relaxed_in": "r²SCAN", "starting_structure": "a calculated one from the Materials Project"}, "values": {"band_gap_eV": 8.42, "gap_type": "indirect, but nearly direct", "valence_top_at": "zone-boundary point k = (0.5, 0, −0.5)", "conduction_bottom_at": "Γ", "least_direct_gap_eV": 8.43, "least_direct_gap_at": "Γ", "band_gap_with_spin_orbit_eV": 8.42}, "ground_state": {"method": "r²SCAN", "program": "dft", "energy_above_hull_meV_per_atom": 19, "band_gap_eV": 6.87, "magnetic_order": "none"}, "notes_on_the_results": {"notes": ["Spin–orbit coupling doesn't change the gap in r²SCAN on this structure, and so is taken not to change HSE06's.", "The remaining notes are on the crystal's structure and ground state.", "Another structure of this formula, one built by analogy in space group P2_1/c, lies 5 meV per atom below the crystal."], "on_the_method": {"known_error": "In our tests on 19 halides to which it gave over 6 eV, HSE06 was 2 eV narrower than the measured gap on average."}}, "run_times": {"this_property": ["HSE06 single point with band energies (18 atoms, 18 k-points, bands at 7 k-points): 28 s on 16 vCPUs (Intel Xeon).", "r²SCAN+SOC single point with band energies (18 atoms, 36 k-points, with a search for the band edges over many further k-points): 59 s on 16 vCPUs (AMD EPYC).", "Together these used 23 vCPU-minutes.", "Of these, the runs added for a study of the band edges with spin–orbit coupling (methods run: r²SCAN+SOC) used 16 vCPU-minutes.", "A calculation may also rest on runs that weren't added for it."]}}